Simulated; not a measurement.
{"formula": "Na2HP3O9", "space_group": "P-1", "property": "Bader charges", "method": {"name": "r²SCAN, with Bader's analysis of the density", "program": "our DFT code", "known_error": "In our tests on over 100 crystals, our DFT code's and VASP's mean charges of an element differed by 0.01 e in the median, and by about 0.3 e at most, in perchlorates, where our DFT code's match a calculation with all the electrons."}, "notes": ["Sites are numbered by element in the order of the structure's list, and are given only where an element's atoms differ by 0.05 e or more.", "A Bader charge is not an oxidation state: in a salt it's usually smaller, and in an alloy it also counts how the atoms share the space.", "Our own script averages the atoms' charges, and gives any maximum of the density on a bond between two like atoms of a non-metal or metalloid to those atoms.", "The remaining notes are on the crystal's structure and ground state.", "The gap in r²SCAN is typically 20 to 30% too narrow, by our tests."], "values": {"mean_charges_e": {"Na": 0.9, "H": 0.69, "P": 3.86, "O": -1.56}, "charges_of_unlike_sites_e": {"O1": -1.5, "O2": -1.57, "O3": -1.6, "O4": -1.52, "O5": -1.56, "O6": -1.56, "O7": -1.56, "O8": -1.6, "O9": -1.61}, "mean_basin_volumes_Å3": {"Na": 8.5, "H": 1.1, "P": 3.0, "O": 17.3}}, "structure": {"cell": {"a": 7.104, "b": 7.755, "c": 7.803, "alpha": 82.01, "beta": 62.78, "gamma": 76.95}, "sites": [["Na", "2i", 0.0148, 0.1444, 0.1458], ["Na", "2i", 0.4918, 0.8391, 0.8497], ["H", "2i", 0.0448, 0.2241, 0.4891], ["P", "2i", 0.2847, 0.2055, 0.6553], ["P", "2i", 0.3087, 0.7939, 0.345], ["P", "2i", 0.3196, 0.4542, 0.8728], ["O", "2i", 0.0986, 0.7774, 0.5244], ["O", "2i", 0.1993, 0.0708, 0.8123], ["O", "2i", 0.227, 0.3981, 0.7363], ["O", "2i", 0.2385, 0.2218, 0.4847], ["O", "2i", 0.2637, 0.3356, 0.0481], ["O", "2i", 0.2693, 0.6491, 0.8796], ["O", "2i", 0.2985, 0.9263, 0.1918], ["O", "2i", 0.4209, 0.6011, 0.2668], ["O", "2i", 0.4544, 0.8344, 0.4352]], "relaxed_in": "r²SCAN", "starting_structure": "a measured one from the Crystallography Open Database"}, "ground_state": {"method": "r²SCAN", "program": "our DFT code", "energy_above_hull_meV_per_atom": 0, "magnetic_order": "none"}, "run_times": {"this_property": ["Our DFT code, r²SCAN single point with Bader charges (30 atoms, 120 k-points): 29 s on 16 vCPUs (AMD EPYC)."]}}